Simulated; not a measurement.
{"formula": "C6H8MnN2O4S", "space_group": "Cmcm", "property": "relaxed structure and formation energy", "method": {"name": "r²SCAN+rVV10", "program": "dft", "known_error": "On molecular and organic crystals with hydrogen in our tests, none with a Hubbard U, it put 14 formation energies 0.1 eV per atom below their measured enthalpies, and made volumes 5% too small, on average. Its competing phases and elements may have used any of our builds. Put on one zero, their energies agreed within 0.13 meV per atom in nine of ten, but about one magnetic run in fifty ended in another state."}, "notes": ["The hull is built from a list of measured and predicted phases of these elements, in the same method. Most of those were relaxed by a learned potential and then loosely by DFT, which in a few left the potential's cell as it was.", "In our tests the cohesive energies of 22 transition metals missed by 0.4 eV per atom on average, and a compound carries its elements' errors in proportion.", "The formation energy leaves out zero-point energy, which matters with so much hydrogen, and in our tests those of compounds rich in N–H bonds lay 0.06 to 0.19 eV per atom below their measured enthalpies.", "An organic compound can lie far above the hull and still keep, since its bonds change only over high barriers.", "The groups are judged by their atoms' distances, and leave out bonds to metals.", "A label such as H1 counts that element's sites, in the structure's order.", "Our list of phases has no other structure of this formula, so none was compared.", "Its gap is called direct or indirect in the zone of the magnetic cell, which is twice as large as the crystal's primitive cell and folds its bands.", "Without a U, the gap in r²SCAN+rVV10 of a compound with moments on an open d shell can be several times too narrow.", "r²SCAN+rVV10 can choose the wrong magnetic order, or give one to a crystal that really has none."], "values": {"formation_energy_eV_per_atom": -0.575, "energy_above_hull_meV_per_atom": 147, "cohesive_energy_eV_per_atom": 4.78, "band_gap_eV": 3.09, "gap_is_direct": true, "least_direct_gap_eV": 3.09, "density_g_per_cm3": 2.17, "volume_Å3_per_atom": 8.99, "magnetic_order": "antiferromagnetic", "kind_of_order_is_decided_in_this_method": true, "net_moment_μB_per_formula_unit": 0.0, "covalent_groups_of_non_metals_per_formula_unit": {"C6H8N2": 1, "SO4": 1}, "dimensions_of_bonding": 3, "is_polar": false, "nearest_neighbours_Å": {"N–H": 1.02, "H–C": 1.08, "C–C": 1.39, "O–S": 1.48, "Mn–O": 2.1}, "neighbours": {"N": "2 H at 1.02 Å (109° apart), 1 C at 1.42 Å and 1 Mn at 2.23 Å (C–N–Mn 111°)", "H1": "1 N at 1.02 Å, facing 1 O at 2.37 Å (N–H···O 125°)", "H2": "1 C at 1.08 Å", "Mn": "4 O (2 at 2.10 and 2 at 2.30 Å) and 2 N at 2.23 Å [MnO₄N₂ octahedron, angles 62 to 106°]", "C1": "2 C at 1.39 Å and 1 N at 1.42 Å", "C2": "1 H at 1.08 Å and 2 C at 1.39 Å (C–C–C 120°)", "O1 and O2": "1 S at 1.48 Å and 1 Mn at 2.10 to 2.30 Å (S–O–Mn 95 to 140°)", "S": "4 O at 1.48 Å"}, "lowest_mixture_of_other_formulas": [{"formula": "NH4HCO3", "space_group": "Pccn", "share_of_atoms": 0.455, "formation_energy_eV_per_atom": -0.965, "structure_is_from": "the Materials Project"}, {"formula": "NH4CH2O2N", "space_group": "Ibam", "share_of_atoms": 0.25, "formation_energy_eV_per_atom": -0.731, "structure_is_from": "the Materials Project"}, {"formula": "C", "share_of_atoms": 0.204}, {"formula": "MnS", "space_group": "F-43m", "share_of_atoms": 0.091, "formation_energy_eV_per_atom": -1.103, "structure_is_from": "the Materials Project"}], "energy_above_that_mixture_meV_per_atom": 147}, "measured": ["Measured at 293 K: a = 6.611 Å, b = 7.396 Å and c = 16.968 Å (Guillen et al., Acta Crystallographica C, 2019; COD 2021792). The relaxed volume is 4.6% smaller. In the measured cell, the relaxed fractional coordinates put every atom but H within 0.20 Å of its measured place, and every H within 0.29 Å. A measured place of H is often rough, above all where it was found with X-rays, which hardly see H and put it too near the atom that it is bonded to. One S atom's 4 nearest O in the measured crystal lie at a mean of 1.44 Å, and in the relaxed one the same atoms lie at a mean of 1.48 Å. Either the calculation or the measurement may be at fault, since published coordinates are often much less sure than the cell.", "Measured: volume 9.43 Å³/atom (293 K, diffraction)."], "structure": {"cell": {"a": 6.567, "b": 7.29, "c": 16.529}, "sites": [["N", "8f", 0, 0.2129, 0.1422], ["H", "16h", 0.1259, 0.2936, 0.1472], ["H", "16h", 0.1746, 0.4015, 0.5618], ["Mn", "4c", 0, 0.0282, 0.25], ["C", "8f", 0, 0.109, 0.0692], ["C", "16h", 0.1834, 0.054, 0.0346], ["O", "8f", 0, 0.242, 0.6779], ["O", "8g", 0.1804, 0.5143, 0.25], ["S", "4c", 0, 0.637, 0.25]], "relaxed_in": "r²SCAN+rVV10", "before_relaxation": {"source": "a measured one from the Crystallography Open Database", "space_group": "Cmcm", "cell": {"a": 6.611, "b": 7.396, "c": 16.968}, "sites": [["N", "8f", 0, 0.188, 0.1459], ["H", "16h", 0.1039, 0.2602, 0.1483], ["H", "16h", 0.1924, 0.4163, 0.5589], ["Mn", "4c", 0, 0.0055, 0.25], ["C", "8f", 0, 0.0949, 0.0706], ["C", "16h", 0.1818, 0.0486, 0.0351], ["O", "8f", 0, 0.266, 0.6806], ["O", "8g", 0.178, 0.5086, 0.25], ["S", "4c", 0, 0.6213, 0.25]]}}, "notes_on_the_results": {"notes": ["DFT reaches this structure both by itself and after a learned potential has taken the relaxation's first steps. No distortion of lower symmetry was looked for, except any that an order of spins or orbitals brings, so the crystal may be unstable against one.", "Through its 2 N and 4 O, Mn shares an edge with 1 S, and corners with 2 S. Through its 4 O, S shares an edge with 1 Mn, and corners with 2 Mn. That count leaves out C.", "The formation energy is relative to N₂ molecules, H₂ molecules, antiferromagnetic δ-Mn (lower in r²SCAN+rVV10 than its usual form), graphite, O₂ molecules and orthorhombic S₈.", "The MnS in the mixture lies 13 meV per atom below its usual form, which is in space group Fm-3m (COD 9008675).", "The relaxed crystal is itself among the listed phases, and the Materials Project or the COD lists a sample in its space group."]}, "run_times": {"relaxation_and_ground_state": ["The learned potential PET-OMat, first guess at the structure, which DFT may not use (44 atoms): 15 s on 4 vCPUs (Intel Xeon).", "r²SCAN+rVV10 single point, 17 runs (spin-polarised): from 9 s (44 atoms, 24 k-points) to 64 s (88 atoms, 64 k-points) on 16 vCPUs (AMD EPYC), summing to 4.9 min.", "r²SCAN+rVV10 relaxation, 2 runs (44 atoms, spin-polarised): 23 s (16 k-points, 11 steps) and 30 s (24 k-points, 12 steps) on 16 vCPUs (AMD EPYC).", "r²SCAN+rVV10 single point with band energies, 3 runs (88 atoms, 64 k-points, spin-polarised): from 53 s (bands at 10 k-points) to 1.8 min (bands at 48 k-points) on 16 vCPUs (AMD EPYC), summing to 4.0 min.", "Together these used 2.6 vCPU-hours."]}}